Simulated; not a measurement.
{"fragment": "CH3OH", "formula": "CH4O", "covered_by": "CO*, 10 in the cell, or 9.0 a nm²", "face": "Mo(321)", "about": "Part of a network of reactions for the thermal atomic layer deposition of Mo on itself. The slab was cut from the crystal at rev-vdW-DF2's lattice (a = 3.149 Å), and is 8.2 Å thick, with its lowest 45% of atoms held. It has narrow (110) terraces, between close-packed steps. In rev-vdW-DF2's tests of this slab with Cl, CO and an adatom, a finer k-mesh than the energies' moved an energy of adsorption by up to 0.02 eV (0.9%), a wider cell (where the site was the same) by 0.010 eV (0.5%), and more held layers by 0.007 eV (0.4%), where the percentages are of those energies' mean size.", "method": "Plane-wave PAW DFT in our DFT code. rev-vdW-DF2 made the structures and vibrations, from starts that learned potentials proposed, and r²SCAN+rVV10, optB88-vdW and RPBE are single points on those structures. optB88-vdW is close kin to rev-vdW-DF2, so their agreement shows little. RPBE has no dispersion, so it binds large fragments too weakly, to the slab and to each other. A star marks what is adsorbed. Energies are electronic, with no zero-point energy unless they say so. PET-MAD ran with D3 dispersion. The slab is Mo66, with its lowest 30 atoms held, in a cell of 1.11 nm² by 25 Å, with a dipole correction. Its k-mesh is 2×2 shifted for structures and 3×3 for energies, which are extrapolated from a Gaussian smearing of 0.2 eV. Each energy had a search for lower electronic states. rev-vdW-DF2's also tested for a magnet, and the other methods have spin only where it found one. In a bond or a structure the slab's atoms are marked (s) and the layer's (l), and z is from the slab's highest atom under the layer alone. Atoms count as bonded within 1.22 times the sum of their covalent radii plus 0.1 Å, and hollows of different stacking aren't told apart. Wavenumbers are with the slab held still, so by the reduced mass the stretch of a bond to one of its atoms is too low, by up to about half where that atom is much the lighter. The layer is held still too, so the stretch of a heavy atom's bond to one of its light atoms can be several times too low. The layer's copies are spectators, and whatever the equation names is added to them. Every structure has that same count, which stay whole on the slab but are arranged anew, and its energy is taken against the layer alone, as its own search arranged it, which needn't be the lowest way. What is added can squeeze the spectators into the rest of a small cell, which can cost more than on a wide face at this coverage. Only a metal atom that is added, bare or in a complex, may bond to spectators, and not if one of its ligands is their like. Any other bond to one counts as another species, and so as another step. Whether such a layer would form, or last at a process's temperature, isn't tested here.", "the_layer_alone_in_rev-vdW-DF2": {"copies_by_their_bonds": {"C to 4 Mo; O to 1 Mo": 3, "C to 3 Mo; O to 2 Mo": 2, "C to 1 Mo": 2, "C to 2 Mo; O to 1 Mo": 1, "C to 3 Mo": 1, "C to 3 Mo; O to 1 Mo": 1}}, "known_errors": ["Against 9 binding energies of H, O and small molecules on Ru, Rh and Ir, derived from measurements, the mean absolute error was 0.33 eV (29% of the mean size) in rev-vdW-DF2, 0.49 (43%) in r²SCAN+rVV10, 0.33 (29%) in optB88-vdW and 0.29 (25%) in RPBE. In rev-vdW-DF2, all of them were too strong. RPBE's error is mostly that of NH₃ and two alkanes, which it binds too weakly or not at all. In rev-vdW-DF2, 7 differences between them of over 0.2 eV (0.61 on average) were 25% off, and 100% had the right sign. So rev-vdW-DF2 missed our pass mark (0.2 eV and 25%, with differences under 50% off and 85% right in sign). Trends between faces are barely tested. No measured case had a halogen, a precursor or a large ligand, or was on Mo or a compound.", "That check is of clean faces. Among spectators only two values were checked, water's binding among O on Ru and CO's barrier to burning among O on Rh (with 0.44 of a layer, against the measured 0.5), and the mean absolute error was 0.18 eV (20% of the mean size) in rev-vdW-DF2, 0.33 (37%) in r²SCAN+rVV10, 0.18 (21%) in optB88-vdW and 0.27 (30%) in RPBE. These are too few for a pass.", "A lower arrangement may exist. A fragment that is no step's reactant has seldom had such a start.", "Of 161 random states and tops on covered faces, a search twice as long from another seed found one lower by over 0.1 eV for 29 (18%), by 1.12 eV at most, and only a higher one for 25. It found one for 1 of the 2 that had none.", "In 14 random cases with no spin in the narrower cells, VASP's r²SCAN+rVV10 gave the saddles' heights over their two ends within 0.008 eV of this program's on average (1.0% of their mean size), and 0.04 eV at worst."], "search": "The learned potential PET-MAD relaxed 68 starts, and then 48 changes to the lowest. Another learned potential relaxed the lowest again. DFT relaxed 5 of the proposed structures.", "reaction": "CH3OH(g) → CH3OH*", "its_energy_eV": {"covered": {"rev-vdW-DF2": -1.19, "r²SCAN+rVV10": -1.17, "optB88-vdW": -1.23, "RPBE": -0.26, "range": "0.97 eV, 101% of their mean size (0.06 eV without RPBE)", "signs": "agree"}, "clean": {"rev-vdW-DF2": -1.04, "r²SCAN+rVV10": -1.2, "optB88-vdW": -1.05, "RPBE": -0.45}}, "rise_from_the_clean_face_eV": {"rev-vdW-DF2": -0.15, "r²SCAN+rVV10": 0.02, "optB88-vdW": -0.18, "RPBE": 0.19, "range": "0.37 eV, 274% of their mean size (0.20 eV without RPBE)", "signs": "differ, but only by RPBE's"}, "in_rev-vdW-DF2": {"bonded": "O to 1 Mo", "bonded_on_the_clean_face": "O to 2 Mo", "bonds_to_the_slab_Å": {"O5–Mo(s)": [2.16]}, "own_bonds_Å": {"C1–H2": 1.1, "C1–H3": 1.1, "C1–H4": 1.09, "C1–O5": 1.45, "O5–H6": 1.01}, "bader_charge_e": 0.09, "bader_charges_e": {"C1": 0.45, "H2": 0.06, "H3": 0.04, "H4": 0.06, "O5": -1.14, "H6": 0.62}, "work_function_eV": {"the_layer_alone": 5.98, "with_it": 5.38}, "wavenumbers_cm-1": "91 111 147 163 219 349 791 967 1122 1130 1387 1426 1436 1448 2917 2970 3042 3092", "to_the_nearest_spectators_Å": ["H6–O(l) 1.61", "H4–O(l) 2.56", "H2–O(l) 2.90"], "structure_Å": "C1 0.00 0.00 2.95; H2 0.53 0.96 3.07; H3 0.27 -0.71 3.74; H4 -1.08 0.16 2.95; O5 0.36 -0.58 1.67; H6 1.34 -0.85 1.66; Mo(s) -0.43 -1.20 -0.25; O(l) 2.65 -1.52 1.02; O(l) -2.45 -1.86 2.16; O(l) 2.86 2.30 2.02"}, "run_times": ["a search for a fragment's layers with the learned potential PET-MAD (110 atoms): 4,876 s on 16 vCPUs (AMD EPYC).", "anneals by molecular dynamics, and relaxations with a learned potential, and not DFT (86 atoms): 76 s on one shared H100.", "relaxations with a learned potential, and not DFT, 2 runs (86 to 92 atoms): 1 s each on one shared H100.", "rev-vdW-DF2 relaxation of a slab in our DFT code, 10 runs (86 to 92 atoms): 152 to 327 s each on 16 vCPUs (AMD EPYC, Intel Xeon).", "rev-vdW-DF2 single point on a slab in our DFT code, with a search for lower electronic states, 3 runs (86 to 92 atoms): 34 to 448 s each on 16 vCPUs (AMD EPYC).", "a search for a fragment's poses with the learned potential PET-MAD (72 atoms): 202 s on 16 vCPUs (Intel Xeon).", "a search for a fragment's poses among spectators with the learned potential PET-MAD (92 atoms): 814 s on 16 vCPUs (AMD EPYC).", "r²SCAN+rVV10 single point on a slab in our DFT code, with a search for lower electronic states, 2 runs (86 to 92 atoms): 206 to 788 s each on 16 vCPUs (AMD EPYC, Intel Xeon).", "optB88-vdW single point on a slab in our DFT code, with a search for lower electronic states, 2 runs (86 to 92 atoms): 91 to 114 s each on 16 vCPUs (AMD EPYC).", "RPBE single point on a slab in our DFT code, with a search for lower electronic states, 2 runs (86 to 92 atoms): 51 to 72 s each on 16 vCPUs (AMD EPYC).", "rev-vdW-DF2 force constants of an adsorbate by finite differences in our DFT code (92 atoms): 1,923 s on 16 vCPUs (Intel Xeon)."]}